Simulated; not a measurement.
{"formula": "Ba2AgIn", "space_group": "P2_1/m", "property": "Bader charges", "method": {"name": "r²SCAN, with Bader's analysis of the density", "program": "our DFT code", "known_error": "In our tests on over 100 crystals, our DFT code's and VASP's mean charges of an element differed by 0.01 e in the median, and by about 0.3 e at most, in perchlorates, where our DFT code's match a calculation with all the electrons."}, "notes": ["A Bader charge is not an oxidation state: in a salt it's usually smaller, and in an alloy it also counts how the atoms share the space.", "Our own script averages the atoms' charges, and gives any maximum of the density on a bond between two like atoms of a non-metal or metalloid to those atoms.", "Electrons between the atoms, as in an electride, count as an atom's unless the density has a maximum there."], "structure": {"cell": {"a": 6.442, "b": 5.15, "c": 9.675, "beta": 103.23}, "sites": [["Ba", "2e", 0.2134, 0.25, 0.4177], ["Ba", "2e", 0.7208, 0.25, 0.9405], ["Ag", "2e", 0.6689, 0.25, 0.2809], ["In", "2e", 0.1728, 0.25, 0.7718]], "relaxed_in": "r²SCAN", "starting_structure": "a calculated one from the Alexandria database"}, "values": {"mean_charges_e": {"Ba": 1.12, "Ag": -1.02, "In": -1.21}, "mean_basin_volumes_Å3": {"Ba": 35.1, "Ag": 39.0, "In": 47.0}}, "ground_state": {"method": "r²SCAN", "program": "our DFT code", "energy_above_hull_meV_per_atom": 31, "magnetic_order": "none"}, "run_times": {"this_property": ["Our DFT code, r²SCAN single point with Bader charges (8 atoms, 288 k-points): 16 s on 16 vCPUs (AMD EPYC)."]}}